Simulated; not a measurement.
{"formula": "Ca2Mg3Ir", "space_group": "P6_3/mmc", "property": "plasma frequency and Fermi velocity", "method": {"name": "r²SCAN", "program": "The DFT code and BoltzTraP2 26.3.1", "known_error": "In our tests on 28 metals, its plasma frequencies missed the measured ones by 13% in the median and were mostly too high, most of all in the magnets Fe and FeSn, at 1.7 and 2.6 times the measured."}, "notes": ["BoltzTraP2 interpolated the bands from 2760 irreducible k-points. The sums over the Fermi surface are at 300 K, without spin–orbit coupling. The plasma frequency is Drude's, unscreened. All electrons are taken to have one mean free path λ, which isn't calculated. Correlations that make electrons heavier are left out."], "values": {"plasma_frequency_eV": 3.37, "rms_fermi_velocity_1e5_m_per_s": 3.79, "resistivity_times_mean_free_path_1e-16_ohm_m2": 17.5, "lowest_plasma_frequency_eV": 3.37, "highest_plasma_frequency_eV": 3.38, "resistivity_times_mean_free_path_along_best_axis_1e-16_ohm_m2": 17.1, "resistivity_times_mean_free_path_along_worst_axis_1e-16_ohm_m2": 17.8}, "structure": {"cell": {"a": 5.927, "c": 9.17}, "sites": [["Ca", "4f", "1/3", "2/3", 0.0508], ["Mg", "6h", 0.8426, 0.6852, 0.25], ["Ir", "2a", 0, 0, 0]], "relaxed_in": "r²SCAN", "starting_structure": "a calculated one from the Open Quantum Materials Database"}, "ground_state": {"method": "r²SCAN", "program": "dft", "energy_above_hull_meV_per_atom": 70, "magnetic_order": "none"}, "notes_on_the_results": {"notes": ["The plasma frequency is 3.37 eV in the ab plane and 3.38 along c, with a root mean square of 3.37. On their own k-mesh, these sums have 0.71 states per eV and atom at the Fermi level.", "The resistivity times λ is 17.8 × 10⁻¹⁶ Ω m² in the ab plane and 17.1 along c, with a harmonic mean of 17.5."]}, "run_times": {"this_property": ["r²SCAN single point with band energies (12 atoms, 245 k-points, bands at 30 k-points): 24 s on 4 vCPUs (Intel Xeon).", "r²SCAN single point with band energies, 11 runs (12 atoms, 245 k-points): from 9 s (bands at 64 k-points) to 42 s (bands at 1,380 k-points) on 16 vCPUs (AMD EPYC), summing to 3.5 min.", "BoltzTraP2, band interpolation and Boltzmann transport, 6 runs (12 atoms): from 3 s (8 bands, 30 irreducible k-points) to 89 s (10 bands, 2,760 irreducible k-points) on 4 vCPUs (AMD EPYC), summing to 2.0 min.", "Together these used 66 vCPU-minutes."]}}